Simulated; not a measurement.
{"formula": "Ir2GaB2", "space_group": "I4/mmm", "property": "relaxed structure and formation energy", "method": {"name": "r²SCAN", "program": "our DFT code", "known_error": "On alloys and other crystals with few anions or none in our tests, it missed measured formation enthalpies by 0.05 eV per atom and volumes by 1.5% on average. Its competing phases and elements may have used any of our builds. Put on one zero, their energies agreed within 0.13 meV per atom in nine of ten, but about one magnetic run in fifty ended in another state."}, "notes": ["The values with spin–orbit coupling rest on a further run, with no atom moved. All the others leave it out. In our tests on six compounds, our DFT code and VASP differed by 0.01 eV per atom on average in the coupling's effect on the formation energy.", "The hull is built from a list of measured and predicted phases of these elements, in the same method. Most of those were relaxed by a learned potential and then loosely by DFT, which in a few left the potential's cell as it was.", "In our tests the cohesive energies of 22 transition metals missed by 0.4 eV per atom on average, and a compound carries its elements' errors in proportion.", "The states at the Fermi level are averaged over about 0.1 eV.", "Our list of phases has no other structure of this formula, so none was compared."], "caution": "Some of these results are doubtful; see the notes after them.", "structure": {"cell": {"a": 3.087, "c": 11.994}, "sites": [["Ir", "4e", 0, 0, 0.376], ["Ga", "2a", 0, 0, 0], ["B", "4d", 0, 0.5, 0.25]], "relaxed_in": "r²SCAN", "before_relaxation": {"source": "a calculated one from the Alexandria database", "space_group": "I4/mmm", "cell": {"a": 3.112, "c": 12.074}, "sites": [["Ir", "4e", 0, 0, 0.3755], ["Ga", "2a", 0, 0, 0], ["B", "4d", 0, 0.5, 0.25]]}}, "values": {"formation_energy_eV_per_atom": -0.312, "energy_above_hull_meV_per_atom": 11, "cohesive_energy_eV_per_atom": 6.21, "band_gap_eV": 0.0, "states_at_fermi_level_per_eV_per_atom": 0.34, "unenhanced_sommerfeld_coefficient_mJ_per_K2_per_mol_of_atoms": 0.81, "density_g_per_cm3": 13.83, "volume_Å3_per_atom": 11.43, "magnetic_order": "none", "formation_energy_with_spin_orbit_eV_per_atom": -0.293, "band_gap_with_spin_orbit_eV": 0.0, "states_at_fermi_level_with_spin_orbit_per_eV_per_atom": 0.34, "dimensions_of_bonding": 3, "is_polar": false, "nearest_neighbours_Å": {"Ir–B": 2.16, "Ir–Ga": 2.64}, "neighbours": {"Ir": "4 B at 2.16 Å, 4 Ga at 2.64 Å and 5 Ir (1 at 2.98 and 4 at 3.09 Å)", "Ga": "8 Ir at 2.64 Å and 4 Ga at 3.09 Å", "B": "4 Ir at 2.16 Å and 4 B at 2.18 Å"}, "lowest_mixture_of_other_formulas": [{"formula": "Ir4B5", "space_group": "P2_1/m", "share_of_atoms": 0.675, "formation_energy_eV_per_atom": -0.238, "structure_is_from": "our own calculations"}, {"formula": "Ir4Ga8B", "space_group": "I4_1/acd", "share_of_atoms": 0.325, "formation_energy_eV_per_atom": -0.5, "structure_is_from": "the Materials Project"}], "energy_above_that_mixture_meV_per_atom": 11}, "notes_on_the_results": {"notes": ["DFT reaches this structure both by itself and after a learned potential has taken the relaxation's first steps. No distortion of lower symmetry was looked for, except any that an order of spins or orbitals brings, so the crystal may be unstable against one.", "In a separate calculation of its elastic constants at 0 K, a strain lowered the structure's energy, so it came out mechanically unstable. These values are for it undistorted.", "The formation energy is relative to fcc Ir, α-Ga and α-rhombohedral B.", "No lower state came from starting with parallel or opposed spins."]}, "run_times": {"relaxation_and_ground_state": ["The learned potential PET-MAD, first guess at the structure, which DFT may not use (5 atoms): 14 s on 4 vCPUs (AMD EPYC).", "Our DFT code, r²SCAN single point, 12 runs: from 4 s (5 atoms, 512 k-points, light settings) to 13 s (10 atoms, 256 k-points, spin-polarised, light settings) on 4 vCPUs (AMD EPYC), summing to 1.7 min.", "Our DFT code, r²SCAN relaxation, 5 runs (5 atoms): from 6 s (243 k-points, 4 steps) to 20 s (675 k-points, spin-polarised, 10 steps) on 4 vCPUs (AMD EPYC), summing to 65 s.", "Our DFT code, r²SCAN single point with band energies (5 atoms, 800 k-points, bands at 346 k-points): 11 s on 4 vCPUs (AMD EPYC).", "Our DFT code, r²SCAN single point with density of states (5 atoms, 512 k-points, 4,096-point k-mesh for the density of states): 11 s on 4 vCPUs (AMD EPYC).", "Our DFT code, r²SCAN+SOC single point with density of states (5 atoms, 512 k-points, 4,096-point k-mesh for the density of states): 11 s on 16 vCPUs (AMD EPYC).", "Together these used 16 vCPU-minutes."]}}